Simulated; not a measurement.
{"series": "The Σ27 (552)[1-10] symmetric tilt boundary in fcc crystals", "what_changes": "the crystal", "about": "These values are gathered from the members' own records, and the series may have further members that aren't given here. A pair of members is compared in the methods that have both. The methods disagree on it if two put it in opposite orders, each by more than any stated margin, and it's otherwise too close to tell if one is within that margin. Signs are counted likewise. A percentage is null where the mean size is within the margin. Agreement between methods doesn't show that they're right.", "quantities": [{"quantity": "the boundary's energy, in J/m²", "methods_and_checks": ["DFT at 0 K in the DFT code, on the lowest form that a search with potentials found, but for any that was set aside. r²SCAN relaxed it, and PBEsol and RPBE are single points, scaled to their own bulk volumes. The parted faces keep the boundary's repeat, with no larger reconstruction, and may keep part of the boundary. This sort missed its lab check, of clean boundaries in metals. The median of three of our higher-energy boundaries stood for a polycrystal. The energies were measured hot, and ours are at 0 K. Works of separation are unchecked."], "members": [{"member": "Al", "r²SCAN": 0.639, "PBEsol": 0.553, "RPBE": 0.482}, {"member": "Cu", "r²SCAN": 0.92, "PBEsol": 0.967, "RPBE": 0.748}, {"member": "Ir", "r²SCAN": 1.491, "PBEsol": 1.638, "RPBE": 1.367}, {"member": "Rh", "r²SCAN": 1.349, "PBEsol": 1.501, "RPBE": 1.216}], "agreement": {"margin": 0.02, "all methods": {"on_each_member's_sign": {"agree": 4, "disagree": 0}, "on_each_pair's_order": {"agree": 6, "disagree": 0}}, "PBEsol against r²SCAN": {"on_each_member's_sign": {"agree": 4, "disagree": 0}, "on_each_pair's_order": {"agree": 6, "disagree": 0}, "mean_difference": 0.065, "mean_absolute_difference_as_percent_of_the_mean_size": 9.8, "mean_absolute_difference_in_changes_between_members_as_percent_of_their_mean_size": 27.3}, "RPBE against r²SCAN": {"on_each_member's_sign": {"agree": 4, "disagree": 0}, "on_each_pair's_order": {"agree": 6, "disagree": 0}, "mean_difference": -0.147, "mean_absolute_difference_as_percent_of_the_mean_size": 13.3, "mean_absolute_difference_in_changes_between_members_as_percent_of_their_mean_size": 5.6}}}, {"quantity": "the work of separation, in J/m²", "methods_and_checks": ["DFT at 0 K in the DFT code, on the lowest form that a search with potentials found, but for any that was set aside. r²SCAN relaxed it, and PBEsol and RPBE are single points, scaled to their own bulk volumes. The parted faces keep the boundary's repeat, with no larger reconstruction, and may keep part of the boundary. This sort missed its lab check, of clean boundaries in metals. The median of three of our higher-energy boundaries stood for a polycrystal. The energies were measured hot, and ours are at 0 K. Works of separation are unchecked."], "members": [{"member": "Al", "r²SCAN": 1.53, "PBEsol": 1.7, "RPBE": 1.27}, {"member": "Cu", "r²SCAN": 2.66, "PBEsol": 2.8, "RPBE": 1.84}, {"member": "Ir", "r²SCAN": 4.46, "PBEsol": 4.71, "RPBE": 3.59}, {"member": "Rh", "r²SCAN": 3.81, "PBEsol": 4.12, "RPBE": 2.98}], "agreement": {"margin": 0.04, "all methods": {"on_each_member's_sign": {"agree": 4, "disagree": 0}, "on_each_pair's_order": {"agree": 6, "disagree": 0}}, "PBEsol against r²SCAN": {"on_each_member's_sign": {"agree": 4, "disagree": 0}, "on_each_pair's_order": {"agree": 6, "disagree": 0}, "mean_difference": 0.217, "mean_absolute_difference_as_percent_of_the_mean_size": 7.0, "mean_absolute_difference_in_changes_between_members_as_percent_of_their_mean_size": 5.9}, "RPBE against r²SCAN": {"on_each_member's_sign": {"agree": 4, "disagree": 0}, "on_each_pair's_order": {"agree": 6, "disagree": 0}, "mean_difference": -0.695, "mean_absolute_difference_as_percent_of_the_mean_size": 22.3, "mean_absolute_difference_in_changes_between_members_as_percent_of_their_mean_size": 18.5}}}, {"quantity": "the excess volume, in Å³/Å²", "methods_and_checks": ["DFT at 0 K in the DFT code, on the lowest form that a search with potentials found, but for any that was set aside. r²SCAN relaxed it, and PBEsol and RPBE are single points, scaled to their own bulk volumes. The parted faces keep the boundary's repeat, with no larger reconstruction, and may keep part of the boundary. This sort missed its lab check, of clean boundaries in metals. The median of three of our higher-energy boundaries stood for a polycrystal. The energies were measured hot, and ours are at 0 K. Works of separation are unchecked."], "members": [{"member": "Al", "r²SCAN": 0.42}, {"member": "Cu", "r²SCAN": 0.22}, {"member": "Ir", "r²SCAN": 0.33}, {"member": "Rh", "r²SCAN": 0.28}]}]}